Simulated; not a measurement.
{"formula": "K2NaRhF6", "space_group": "Fm-3m", "property": "relaxed structure and formation energy", "method": {"name": "r²SCAN", "program": "dft", "known_error": "On oxides and halides in our tests, it missed measured formation enthalpies by 0.07 eV per atom and volumes by 1% on average. Its competing phases and elements may have used one too. Put on one zero, their energies agreed within 0.13 meV per atom in nine of ten, but about one magnetic run in fifty ended in another state."}, "notes": ["The hull is built from a list of measured and predicted phases of these elements, in the same method. Most of those were relaxed by a learned potential and then loosely by DFT, which in a few left the potential's cell as it was.", "In our tests the cohesive energies of 22 transition metals missed by 0.4 eV per atom on average, and a compound carries its elements' errors in proportion.", "The formation energy is relative to bcc K, bcc Na, fcc Rh and F₂ molecules.", "Our list of phases has no other structure of this formula, so none was compared.", "In our tests on compounds of Rh, Ir, Pd, Pt or Au with oxygen or a halogen, the gap in r²SCAN was typically 30 to 50% narrower than HSE06's, which may itself be too wide."], "caution": "Some of these results are doubtful; see the notes after them.", "values": {"formation_energy_eV_per_atom": -2.648, "energy_above_hull_meV_per_atom": 0, "cohesive_energy_eV_per_atom": 4.0, "band_gap_eV": 2.65, "gap_is_direct": true, "least_direct_gap_eV": 2.65, "density_g_per_cm3": 3.66, "volume_Å3_per_atom": 14.45, "magnetic_order": "none", "dimensions_of_bonding": 3, "is_polar": false, "nearest_neighbours_Å": {"Rh–F": 1.98, "Na–F": 2.19, "K–F": 2.95}, "neighbours": {"K": "12 F at 2.95 Å [KF₁₂ cuboctahedron]", "Na": "6 F at 2.19 Å [NaF₆ octahedron]", "Rh": "6 F at 1.98 Å [RhF₆ octahedron]", "F": "1 Rh at 1.98 Å, 1 Na at 2.19 Å and 4 K at 2.95 Å"}, "shortest_distances_of_other_pairs_Å": {"K–Na": 3.61, "K–Rh": 3.61}, "lowest_mixture_of_other_formulas": [{"formula": "K3RhF6", "space_group": "P2_1/c", "share_of_atoms": 0.667, "formation_energy_eV_per_atom": -2.639, "structure_is_by_analogy": true}, {"formula": "Na3RhF6", "space_group": "P2_1/c", "share_of_atoms": 0.333, "formation_energy_eV_per_atom": -2.582, "structure_is_by_analogy": true}], "energy_above_that_mixture_meV_per_atom": -29}, "measured": ["Measured at an unlisted temperature: a = 8.362 Å (Wilhelm and Hoppe, Zeitschrift für anorganische und allgemeine Chemie 414, 91, 1975; COD 1539957). The relaxed volume is 1.2% smaller. In the measured cell, the relaxed fractional coordinates put every atom within 0.01 Å of its measured place.", "Measured: density 3.57 g/cm³ (elpasolite, powder).", "Measured: volume 14.62 Å³/atom (diffraction)."], "structure": {"cell": {"a": 8.329}, "sites": [["K", "8c", 0.25, 0.25, 0.25], ["Na", "4a", 0, 0, 0], ["Rh", "4b", 0.5, 0.5, 0.5], ["F", "24e", 0.2626, 0, 0]], "relaxed_in": "r²SCAN", "before_relaxation": {"source": "a measured one from the Crystallography Open Database", "space_group": "Fm-3m", "cell": {"a": 8.362}, "sites": [["K", "8c", 0.25, 0.25, 0.25], ["Na", "4a", 0, 0, 0], ["Rh", "4b", 0.5, 0.5, 0.5], ["F", "24e", 0.262, 0, 0]]}}, "notes_on_the_results": {"notes": ["A learned potential took the relaxation's first steps, and DFT finished it. Its relaxation looked for no distortion of lower symmetry, except any that an order of spins or orbitals brings. A separate calculation of its harmonic phonons, in the same method, gave an imaginary mode. That may mean that the crystal would distort at 0 K. These values are for the structure as given.", "Through its 6 F, Na shares corners with 6 Rh. Through its 6 F, Rh shares corners with 6 Na. That count leaves out K.", "The relaxed crystal is itself among the listed phases, one from the Materials Project, and the Materials Project or the COD lists a sample in its space group.", "No moments survive from a start with parallel spins.", "The band gap is direct, at X."]}, "run_times": {"relaxation_and_ground_state": ["r²SCAN single point, 2 runs (10 atoms): 5 s (7×7×7 k-mesh) and 6 s (4×4×4 k-mesh, spin-polarised) on 4 vCPUs (AMD EPYC).", "r²SCAN relaxation (10 atoms, 4×4×4 k-mesh, 4 steps): 9 s on 4 vCPUs (AMD EPYC).", "r²SCAN single point with band energies, 3 runs (10 atoms, 4×4×4 k-mesh): from 4 s (bands at 17 k-points) to 9 s (bands at 34 k-points) on 4 vCPUs (AMD EPYC), summing to 17 s.", "Together these used 2.5 vCPU-minutes."]}}